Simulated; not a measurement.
{"formula": "Rb2PtI4Br2", "space_group": "I4/mmm", "property": "effective masses", "method": {"name": "r²SCAN+rVV10 without spin–orbit coupling or phonons, as the bare bands' conductivity masses, averaged over each edge's carriers at 300 K", "program": "The DFT code and BoltzTraP2 26.3.1"}, "notes": ["A carrier's mass is the harmonic mean over directions.", "The distance to the next band is the least at one k-point, among the states within 0.1 eV of the edge.", "Spin–orbit coupling on its heavy atoms can change the masses markedly.", "Coordinates of k are in the reciprocal axes of the conventional cell."], "caution": "Some of these results are doubtful; see the notes after them.", "structure": {"cell": {"a": 7.81, "c": 10.7}, "sites": [["Rb", "4d", 0, 0.5, 0.25], ["Pt", "2a", 0, 0, 0], ["I", "8h", 0.2428, 0.2428, 0], ["Br", "4e", 0, 0, 0.2332]], "relaxed_in": "r²SCAN+rVV10", "starting_structure": "a calculated one from the Alexandria database"}, "values": {"electron_mass_mₑ": 0.38, "electron_masses_by_direction_mₑ": {"in the ab plane": 0.33, "along c": 0.55}, "electron_density_of_states_mass_mₑ": 0.68, "effective_density_of_conduction_states_at_300_K_per_cm3": 1.4e+19, "conduction_bottom_at": "zone-boundary point k = (0.5, 0.5, 0)", "distance_to_the_next_conduction_band_eV": 1.16, "hole_mass_mₑ": 0.79, "hole_masses_by_direction_mₑ": {"in the ab plane": 0.53, "along c": 32}, "hole_density_of_states_mass_mₑ": 1.6, "effective_density_of_valence_states_at_300_K_per_cm3": 5.1e+19, "valence_top_at": "Γ", "distance_to_the_next_valence_band_eV": 0.31}, "ground_state": {"method": "r²SCAN+rVV10", "program": "dft", "energy_above_hull_meV_per_atom": 8, "magnetic_order": "none"}, "notes_on_the_results": {"notes": ["The gap of these bands, 0.45 eV, is well under HSE06's with spin–orbit coupling, 0.97, so their edges may be other states than the real ones, or have other shapes.", "The remaining notes are on the crystal's structure and ground state.", "In r²SCAN+rVV10, a gap as narrow as this crystal's is often half the real one, or less."], "on_the_method": {"known_error": "These bands' gap is far from HSE06's, which our tests don't cover, and a light band's mass can then be off by a factor of two or more."}}, "run_times": {"this_property": ["r²SCAN+rVV10 single point with band energies (9 atoms, 75 k-points, bands at 27 k-points): 10 s on 4 vCPUs (AMD EPYC).", "r²SCAN+rVV10 single point with band energies, 5 runs (9 atoms, 75 k-points): from 12 s (bands at 67 k-points) to 22 s (bands at 320 k-points) on 16 vCPUs (AMD EPYC), summing to 82 s.", "BoltzTraP2, band interpolation and Boltzmann transport (9 atoms, 4 bands, 449 irreducible k-points): 8 s on 4 vCPUs (AMD EPYC).", "Together these used 23 vCPU-minutes."]}}